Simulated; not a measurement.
{"formula": "Ti8C3ON4", "space_group": "R-3m", "property": "optical response and colour of a metal", "method": {"name": "r²SCAN", "program": "dft", "known_error": "In our tests on 21 metals, its reflectance near 633 nm missed the measured one by 4 percentage points in the median, but by 19 to 28 in copper, TiN and AuAl₂, and in an earlier test by 38 in VN."}, "notes": ["The spectrum is that of independent particles, without local fields or spin–orbit coupling. The free electrons' damping isn't calculated, but taken as 0.1 eV. The transitions between bands are smeared by 0.1 eV, and their lifetimes, which would smooth peaks and dips, are left out.", "A reflectance is a flat surface's at normal incidence, and the colour is that of its mirror reflection in daylight. They and ε are means over polarisations. The film is free-standing and has that mean ε, and the sunlight is AM1.5G. The sphere is far smaller than the wavelength, and a value for a range is a mean over photon energy. The dip is the lowest clear local minimum from 390 to 750 nm, and its place is only rough.", "The lowest plasmon is taken as the first energy at which ε₁ rises through zero with an ε₂ under 2, or under 5 if that zero is sharp. The strongest peak of energy loss can lie far higher. Over 8 eV ε₁ often grazes zero, so the plasmon can be many eV wide, and another zero could have counted. Its energy hasn't been tested against measurement."], "values": {"unscreened_plasma_energy_of_free_electrons_eV": 5.11, "least_unscreened_plasma_energy_over_polarisations_eV": 4.91, "polarisation_of_plasmon_and_onset": "along c", "lowest_plasmon_eV": 12.29, "interband_onset_eV": null, "reflectance_percent": {"450 nm": 30, "550 nm": 33, "633 nm": 45, "650 nm": 50}, "permittivity_at_633_nm": {"ε1": -2.5, "ε2": 6.3}, "dip_in_reflectance": {"wavelength_nm": 480, "reflectance_percent": 29}, "interband_ε2": {"0.5 eV": 64, "0.75 eV": 46, "1 eV": 27, "1.25 eV": 12, "1.5 eV": 9.6, "2 eV": 5.9, "3 eV": 8.3, "5 eV": 8.6}, "plasmonic_quality_−ε1/ε2_at_633_nm": 0.4, "colour_CIELAB": {"L*": 65, "a*": 9, "b*": 6, "C*": 11}, "sunlight_absorbed_by_an_opaque_piece_percent": 41, "daylight_through_a_10_nm_film_percent": 53, "width_of_hyperbolic_range_eV": 0.0, "absorption_of_a_small_sphere_in_water_um2_per_um3": {"400 to 700 nm": 24, "700 to 1350 nm": 7.0}, "mean_interband_ε2_from_800_to_2500_nm": 28}, "structure": {"cell": {"a": 6.047, "c": 14.774}, "sites": [["Ti", "6c", 0, 0, 0.2498], ["Ti", "18h", 0.1608, 0.8392, 0.0823], ["C", "9d", 0.5, 0, 0.5], ["O", "3b", 0, 0, 0.5], ["N", "3a", 0, 0, 0], ["N", "9e", 0.5, 0, 0]], "relaxed_in": "r²SCAN", "starting_structure": "a calculated one from the Alexandria database"}, "ground_state": {"method": "r²SCAN", "program": "dft", "energy_above_hull_meV_per_atom": 15, "magnetic_order": "none"}, "notes_on_the_results": {"notes": ["The free electrons' plasma energy is 5.11 eV (4.9 across c and 5.5 along c). The plasmon is given for light polarised along c, where the crystal conducts best. That polarisation's ε₁ first rises through zero at 2.16 eV, but with an ε₂ of 5.7 that is too damped to count as a plasmon. The lowest zero that is sharp, or has little loss, is the plasmon at 12.29 eV.", "Up to 8 eV, the mean ε₂ of the transitions between bands has local peaks of 11 at 3.7 eV and 9.9 at 5.8 eV. For light polarised along c, the ε₂ of the transitions between bands is already over 1 at 0.3 eV, the lowest energy that is looked at, so no onset is given. A clear window, in which it stays under 1 just above the plasmon, is looked for only where the plasmon lies under 5 eV.", "At 633 nm, depending on the polarisation, it reflects 46% across c and 44% along c, a contrast of 2 points.", "Between 0.5 and 5 eV, a small sphere of it in water absorbs with its most prominent peak at 1.93 eV, where its cross-section for each volume is 33 μm² per μm³ and ε is −2.7 + 5.2i for the polarisation that absorbs most. The sphere's plasmon needs ε₁ near −3.5 and a small ε₂.", "From 6.49 eV to 6.66 eV, ε₁ is negative for one polarisation and positive for another. But to count as hyperbolic it has to be larger in size than ε₂ in both, and no such range is 0.05 eV wide. Within that stretch it comes nearest at 6.60 eV, where ε is −0.47 + 9.2i across c and 0.16 + 8.3i along c."]}, "run_times": {"this_property": ["r²SCAN single point with independent-particle optics (16 atoms, 7×7×7 k-mesh, 164 bands, k·p interpolation between the k-points): 2.0 min on 4 vCPUs (AMD EPYC)."]}}